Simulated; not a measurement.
{"formula": "KMg6(P3O10)(P2O7)2", "space_group": "P2_1/m", "property": "orbital make-up of the electronic states", "method": {"name": "r²SCAN, with Löwdin's projections of the states", "program": "our DFT code", "known_error": "In our tests on 61 crystals, our DFT code and VASP agreed within 0.05 eV on a centre and 1 point on a share nine times in ten, but another choice of orbitals often changes a share by 10 to 60% of itself, and typically moves a centre by 0.1 eV, or by 0.3 for an early metal's d and 0.7 for a metal's p."}, "notes": ["Our DFT code projects the states on free atoms' orbitals, made orthogonal by Löwdin's method, and our own script averages over energy, so counts and shares are approximate.", "A shell's centre is the mean energy of the middle 80% of its filled states, over all its element's atoms, and its marks are the means around their 10% and 90% points. Its count includes its share of the bonds, so a formally empty shell has one too.", "What a shell has below the lowest energy that is counted, as in the 2s bands of N, O and F, is left out, so its count can be short.", "Energies are from the valence-band top, and states are counted down to −12 eV, or −17 for K 3p. A shell may have gaps between its marks, so its centre is a mean and needn't be a level. Weight in a distant band can pull a mark far out, and the centre too.", "The shares of the highest filled and the lowest empty state are means over any states that are degenerate with them. Those within 0.3 eV can differ, since a flatter band nearby can outweigh that state.", "The remaining notes are on the crystal's structure and ground state.", "The gap in r²SCAN is typically 20 to 30% too narrow, by our tests."], "caution": "Some of these results are doubtful; see the notes after them.", "structure": {"cell": {"a": 5.273, "b": 26.399, "c": 6.376, "beta": 107.36}, "sites": [["K", "2e", 0.2442, 0.25, 0.1244], ["Mg", "4f", 0.2881, 0.5503, 0.8106], ["Mg", "4f", 0.3089, 0.0963, 0.4062], ["Mg", "4f", 0.361, 0.6832, 0.2353], ["P", "2e", 0.0626, 0.25, 0.5901], ["P", "4f", 0.2019, 0.1093, 0.8706], ["P", "4f", 0.1986, 0.5251, 0.2969], ["P", "4f", 0.2315, 0.6675, 0.7028], ["O", "2e", 0.3539, 0.25, 0.7133], ["O", "2e", 0.864, 0.25, 0.7183], ["O", "4f", 0.0081, 0.6477, 0.1332], ["O", "4f", 0.0186, 0.2032, 0.4318], ["O", "4f", 0.073, 0.0566, 0.7707], ["O", "4f", 0.086, 0.6183, 0.709], ["O", "4f", 0.0962, 0.0276, 0.3261], ["O", "4f", 0.3312, 0.5274, 0.1175], ["O", "4f", 0.3461, 0.6935, 0.9198], ["O", "4f", 0.3698, 0.124, 0.7211], ["O", "4f", 0.3677, 0.5481, 0.5134], ["O", "4f", 0.3744, 0.0954, 0.1019], ["O", "4f", 0.4231, 0.6662, 0.5652]], "relaxed_in": "r²SCAN", "starting_structure": "a calculated one from the Materials Project"}, "values": {"filled_shells": {"K 3p": {"electrons_per_atom": 6.0, "centre_eV": -11.14, "lower_mark_eV": -11.3, "upper_mark_eV": -11.0}, "P 3p": {"electrons_per_atom": 1.1, "centre_eV": -5.38, "lower_mark_eV": -9.4, "upper_mark_eV": -2.5}, "O 2p": {"electrons_per_atom": 5.2, "centre_eV": -2.87, "lower_mark_eV": -6.6, "upper_mark_eV": -0.5}}, "shares_within_0.3_eV_of_the_valence_band_top_percent": {"O 2p": 98, "the rest": 1}, "shares_within_0.3_eV_of_the_conduction_band_bottom_percent": {"O 2p": 3, "P 3p": 1, "the rest": 96}, "shares_of_the_highest_filled_state_percent": {"O 2p": 99, "the rest": 1}, "shares_of_the_lowest_empty_state_percent": {"O 2p": 2, "the rest": 98}}, "ground_state": {"method": "r²SCAN", "program": "our DFT code", "energy_above_hull_meV_per_atom": 0, "magnetic_order": "none"}, "notes_on_the_results": {"notes": ["The highest energy at which K 3p holds most of the states is −11.09 eV, and the next band begins 0.10 eV above that.", "The rest of the states lies in shells that aren't named, such as most elements' outer s, or in no orbital, as between the atoms. At the conduction-band bottom it is so large that the named shells are a poor description. Most metals' empty p shells aren't projected on, so their neighbours' counts and shares take in part of that weight."]}, "run_times": {"this_property": ["Our DFT code, r²SCAN single point with density of states (76 atoms, 60 k-points, 297-point k-mesh for the density of states): 12 min on 16 vCPUs (Intel Xeon)."]}}